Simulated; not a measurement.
{"formula": "PtSb2", "space_group": "Pa-3", "property": "relaxed structure and ground state", "method": {"name": "r²SCANh", "program": "dft", "in_general": "The crystal is relaxed with density functional theory in a plane-wave PAW code, using r²SCANh, a hybrid of r²SCAN with a tenth of exact exchange, with spin. DFT starts from a learned potential's guess (PET-MAD or PET-OMat) where that lies near the starting structure, and from the starting structure too where the guess goes far. A few collinear magnetic orders are tried wherever a moment survives, and the relaxation keeps the starting symmetry unless such an order lowers it. All this is at 0 K, for perfectly ordered crystals, without zero-point energy, spin–orbit coupling, a Hubbard U or long-range dispersion forces. Here r²SCAN relaxes each crystal first and searches its magnetic orders. r²SCANh then relaxes it again on a coarser k-mesh, and its energy is corrected to the usual mesh by the change that r²SCAN shows between the two. That leaves an error of about 2 meV per atom in an insulator, and up to 20 in a metal. Where both functionals give a crystal no moments and a gap of over 0.15 eV, and r²SCAN shows that the coarser mesh displaces its structure, that is corrected in the same way."}, "values": {"volume_Å3_per_atom": 22.64, "density_g_per_cm3": 10.73, "formation_energy_eV_per_atom": -0.59, "band_gap_eV": 0.27, "least_direct_gap_eV": 0.5, "magnetic_order": "none"}, "structure": {"cell": {"a": 6.476}, "sites": [["Pt", "4a", 0, 0, 0], ["Sb", "8c", 0.3757, 0.3757, 0.3757]], "relaxed_in": "r²SCANh", "starting_structure": "a measured one from the Crystallography Open Database", "before_relaxation": {"space_group": "Pa-3", "cell": {"a": 6.442}, "sites": [["Pt", "4a", 0, 0, 0], ["Sb", "8c", 0.3753, 0.3753, 0.3753]]}}, "measured": ["Measured at an unlisted temperature: a = 6.442 Å (Zeitschrift für anorganische und allgemeine Chemie, 1994; COD 9012348). The relaxed volume is 1.6% larger. In the measured cell, the relaxed fractional coordinates put every atom within 0.01 Å of its measured place."], "notes_on_the_results": {"notes": ["Relaxed PtSb₂: space group Pa-3, 12 atoms in the primitive cell, 22.64 Å³ per atom, 10.73 g/cm³", "Neighbours: Pt has 6 Sb at 2.69 Å [octahedron, angles 85 to 95°]. Sb has 3 Pt at 2.69 Å and 1 Sb at 2.79 Å.", "Formation energy: −0.590 eV per atom, from fcc Pt (space group Fm-3m, ferromagnetic in the lowest state that our search found in r²SCANh, unlike the real metal) and rhombohedral Sb (space group R-3m).", "Magnetism: no moments. No lower state with moments came from a search in r²SCAN, or from a start with high spins in r²SCANh.", "r²SCAN had relaxed the crystal to 22.93 Å³ per atom.", "Band gap (r²SCANh): 0.27 eV, indirect, from a point near k = (0.23, 0, 0) to Γ. At their nearest, the two edges' k-points lie 0.22 Å⁻¹ apart. The least direct gap is 0.50 eV, at a point near k = (0.2, 0, 0). Here k is in the reciprocal axes of the conventional cell. On this structure r²SCAN has no gap."]}, "run_times": {"this_calculation": ["r²SCAN single point, 7 runs (12 atoms): from 5 s (128 k-points, light settings) to 55 s (128 k-points, spin-polarised, light settings) on 4 vCPUs (Intel Xeon), summing to 2.3 min.", "r²SCAN relaxation, 2 runs (12 atoms, 4 steps): 36 s (128 k-points) and 38 s (5×5×5 k-mesh) on 4 vCPUs (Intel Xeon).", "r²SCANh single point, 4 runs (12 atoms, 54 k-points): from 77 s to 3.4 min (spin-polarised) on 16 vCPUs (Intel Xeon), summing to 8.8 min.", "r²SCANh relaxation (12 atoms, 54 k-points, 5 steps): 5.1 min on 16 vCPUs (Intel Xeon).", "r²SCAN single point with band energies, 2 runs (12 atoms, 250 k-points): 8 s (bands at 59 k-points) and 20 s (bands at 165 k-points) on 16 vCPUs.", "r²SCAN single point with band energies, 2 runs (12 atoms, 250 k-points): 25 s (bands at 23 k-points) and 32 s (bands at 37 k-points) on 4 vCPUs (Intel Xeon).", "r²SCANh single point with band energies, 3 runs (12 atoms, 54 k-points): from 76 s (bands at 6 k-points) to 2.4 min (bands at 3 k-points) on 16 vCPUs (Intel Xeon), summing to 5.2 min.", "Together these used 5.5 vCPU-hours."]}}